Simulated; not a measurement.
{"material": "amorphous Si₆₈N₂₄O₈ at 2.502 g/cm³", "nominal_atomic_percent": {"N": 24.0, "O": 8.0, "Si": 68.0}, "how_its_cells_were_made": "Learned potentials (NEPs) cooled 6 melts of about 100 atoms (starting temperature 3100 to 3900 K) at 5.4 to 27 K/ps, at the stated density. Of several coolings of each, the amorphous one of lowest energy was annealed by the learned potential PET-MAD. The amorphous ones were 6 from NEP89. VASP, in r²SCAN+rVV10 without spin, then relaxed each glass's atoms at 0 K. Springs hindered gas molecules from forming while it was hot. The density is an input. So fast a quench leaves far more dangling bonds than a real film has, and the composition may really crystallise or unmix.", "cell": "Number 3 of 6. One cell's values scatter about the glass's.", "atoms_in_the_cell": {"N": 24, "O": 8, "Si": 68}, "structure": {"method": "A learned potential's quench, last relaxed in r²SCAN+rVV10 by our DFT code.", "cubic_cell_side_angstrom": 11.636, "positions_angstrom": {"N": [[4.2, 10.94, 11.18], [1.91, 6.44, 6.48], [5.14, 9.5, 1.79], [8.64, 9.77, 9.89], [2.11, 4.22, 8.21], [0.04, 9.4, 1.39], [11.56, 1.92, 11.28], [7.1, 1.88, 1.81], [3.76, 6.46, 8.85], [2.57, 10.29, 1.58], [5.63, 1.9, 4.2], [1.24, 11.07, 11.02], [10.01, 11.22, 0.08], [2.7, 1.68, 0.13], [11.51, 6.52, 0.98], [4.61, 0.64, 1.86], [5.54, 1.79, 11.09], [2.05, 1.59, 9.19], [11.31, 8.97, 10.36], [8.47, 1.82, 11.04], [2.6, 8.73, 10.41], [7.04, 11.12, 0.15], [3.56, 9.09, 7.68], [1.02, 6.81, 9.03]], "O": [[8.9, 2.88, 8.63], [10.25, 0.72, 9.33], [9.45, 0.9, 6.89], [8.08, 5.21, 4.82], [7.47, 2.89, 6.0], [11.41, 2.48, 7.89], [9.66, 4.28, 6.53], [7.93, 0.57, 4.8]], "Si": [[0.41, 3.37, 0.53], [9.99, 1.76, 8.14], [5.86, 8.36, 10.33], [3.48, 10.52, 4.75], [8.39, 8.31, 1.38], [2.73, 3.47, 0.11], [5.61, 10.06, 0.19], [5.47, 2.76, 9.53], [7.98, 3.15, 9.97], [1.73, 8.94, 4.38], [8.32, 2.85, 2.71], [8.19, 8.48, 3.83], [6.37, 11.04, 7.37], [10.92, 5.27, 11.49], [7.26, 9.42, 8.86], [8.54, 10.25, 11.58], [4.26, 4.03, 1.96], [3.87, 8.2, 9.22], [5.34, 5.77, 5.19], [4.93, 1.37, 7.58], [1.12, 10.18, 2.53], [7.3, 2.07, 4.61], [8.04, 5.1, 1.91], [4.29, 2.24, 5.27], [4.96, 7.94, 2.61], [1.12, 8.48, 9.51], [4.22, 0.92, 0.18], [8.48, 5.14, 11.2], [8.06, 4.4, 6.24], [11.28, 5.69, 9.16], [3.04, 3.93, 4.02], [9.87, 8.64, 9.45], [7.85, 7.44, 7.62], [5.76, 5.87, 1.69], [2.72, 7.18, 3.18], [5.14, 5.33, 9.19], [10.73, 2.44, 3.79], [3.04, 5.99, 5.16], [4.06, 10.73, 2.44], [0.92, 3.54, 2.78], [8.87, 6.24, 3.79], [0.43, 3.97, 7.65], [4.8, 9.52, 6.4], [0.48, 7.35, 5.96], [11.44, 10.26, 11.52], [0.86, 5.93, 2.37], [5.9, 8.02, 4.78], [5.48, 1.99, 2.49], [6.44, 5.64, 7.27], [2.68, 10.15, 11.45], [1.92, 9.95, 7.76], [2.28, 5.99, 8.13], [9.61, 9.59, 5.48], [2.91, 3.16, 9.38], [10.69, 7.99, 1.31], [10.13, 8.09, 7.15], [7.06, 1.23, 0.21], [10.99, 4.12, 5.52], [2.62, 0.59, 7.87], [6.28, 6.2, 11.03], [9.11, 6.49, 9.35], [0.26, 10.26, 5.73], [0.49, 0.43, 4.07], [10.05, 1.1, 10.91], [1.41, 1.12, 10.75], [8.41, 11.47, 6.18], [2.4, 0.85, 5.43], [11.15, 6.12, 4.26]]}}, "density": {"method": "It's an input.", "g_per_cm3": 2.5}, "pressure": {"method": "The static pressure at that density, in r²SCAN+rVV10 by our DFT code.", "known_error": "It was within 1.5 GPa of VASP's in 19 films. It depends on the quench, and isn't a prediction of a deposited film's stress.", "gpa": -1.8}, "thermal_conductivity": {"method": "Calculated by the harmonic theory of Allen and Feldman, in r²SCAN+rVV10 without spin, by our plane-wave PAW DFT code. That relaxed the cell's atoms again at its volume, to 0.003 eV/Å, and found its force constants by perturbation theory, at 500 eV and the k-point (¼, ¼, ¼). They were interpolated to 4×4×4 wavevectors. The long-ranged forces of the Born charges are left out in this cell, where the filled and empty levels at that k-point, which may be a defect's, lie within 0.5 eV, and the levels there are smeared by 0.05 eV. A mode's diffusivity sums its couplings to the others by the heat flux, and we gave that sum's delta function a Gaussian's standard deviation of 1.3 meV, which is four spacings of the lower half of the modes. The modes have Bose–Einstein statistics, and the structure is frozen at every temperature. Anharmonicity, the long free paths of sound waves, any electrons' heat and a film's interfaces are left out.", "known_error": "It failed its check, and can read far too low. For 17 films of silicon nitride, silicon and carbon at room temperature, it gave a median 0.7 of the measured value, and 0.4 to 1.0 for eight in ten. It told them apart no better than one constant does. Hydrogenated silicon came out at a third of the measured value, and a bulk diamond-like carbon at under a tenth. Three carbon films read 0.8 to 1.5 at room temperature, and 0.4 to 0.9 at 100 K.", "cautions": ["Some of these results are doubtful; see the notes after them."], "at_300_k_w_per_m_k": 0.828, "along_x_y_and_z_at_300_k_w_per_m_k": [0.94, 0.768, 0.777], "by_temperature_w_per_m_k": {"100 K": 0.44, "150 K": 0.612, "200 K": 0.718, "250 K": 0.784, "300 K": 0.828, "400 K": 0.879, "500 K": 0.906, "600 K": 0.922}, "notes_on_the_results": {"cautions": ["In this cell, halving or doubling the Gaussian changes the value at 100 K by 13%."]}}, "run_times": ["r²SCAN+rVV10 relaxation, perturbation theory and Allen–Feldman sums in our DFT code (100 atoms): 709 s on 16 vCPUs (AMD EPYC)."]}